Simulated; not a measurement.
{"formula": "YInBr6", "space_group": "C2", "property": "relaxed structure and formation energy", "method": {"name": "r²SCAN+rVV10", "program": "dft", "known_error": "On layered crystals in our tests, it missed measured formation enthalpies by 0.08 eV per atom and volumes by 1.9% on average. Its competing phases and elements may have used any of our builds. Put on one zero, their energies agreed within 0.13 meV per atom in nine of ten, but about one magnetic run in fifty ended in another state."}, "notes": ["A learned potential took the relaxation's first steps, and DFT finished it. No distortion of lower symmetry was looked for, except any that an order of spins or orbitals brings, so the crystal may be unstable against one.", "The hull is built from a list of measured and predicted phases of these elements, in the same method. Most of those were relaxed by a learned potential and then loosely by DFT, which in a few left the potential's cell as it was.", "In our tests the cohesive energies of 22 transition metals missed by 0.4 eV per atom on average, and a compound carries its elements' errors in proportion.", "A label such as Br1 counts that element's sites, in the structure's order.", "Through its 6 Br, Y shares edges with 3 In. Through its 6 Br, In shares edges with 3 Y.", "The formation energy is relative to hcp Y (ferromagnetic in r²SCAN+rVV10, unlike the real metal; the moments lower that metal by about 40 meV per Y atom), fcc In and solid Br₂.", "Our list of phases has no other structure of this formula, so none was compared.", "The gap of a halide in r²SCAN+rVV10 is typically 25 to 35% too narrow, by our tests."], "structure": {"cell": {"a": 6.889, "b": 11.922, "c": 6.739, "beta": 109.65}, "sites": [["Y", "2a", 0, 0, 0], ["In", "2a", 0, 0.3325, 0], ["Br", "4c", 0.2333, 0.1719, 0.2513], ["Br", "4c", 0.2379, 0.3358, 0.7553], ["Br", "4c", 0.2546, 0.9903, 0.7525]], "relaxed_in": "r²SCAN+rVV10", "before_relaxation": {"source": "a calculated one from the Open Quantum Materials Database", "space_group": "C2", "cell": {"a": 7.034, "b": 12.238, "c": 7.075, "beta": 110.15}, "sites": [["Y", "2a", 0, 0, 0], ["In", "2a", 0, 0.331, 0], ["Br", "4c", 0.2277, 0.1705, 0.2404], ["Br", "4c", 0.2334, 0.3407, 0.7625], ["Br", "4c", 0.2476, 0.9842, 0.7606]]}}, "values": {"formation_energy_eV_per_atom": -1.556, "energy_above_hull_meV_per_atom": 12, "cohesive_energy_eV_per_atom": 3.54, "band_gap_eV": 3.08, "gap_is_direct": false, "least_direct_gap_eV": 3.12, "density_g_per_cm3": 4.35, "volume_Å3_per_atom": 32.58, "magnetic_order": "none", "dimensions_of_bonding": 2, "is_polar": true, "nearest_neighbours_Å": {"In–Br": 2.69, "Y–Br": 2.8}, "neighbours": {"Y": "6 Br at 2.80 Å [YBr₆ octahedron, angles 85 to 92°]", "In": "6 Br (2 at 2.69 and 4 at 2.70 Å) [InBr₆ octahedron]", "Br1": "1 In at 2.70 Å and 1 Y at 2.80 Å", "Br2": "1 In at 2.69 Å and 1 Y at 2.80 Å", "Br3": "1 In at 2.70 Å and 1 Y at 2.80 Å"}, "shortest_distances_of_other_pairs_Å": {"Y–In": 3.96}, "lowest_mixture_of_other_formulas": [{"formula": "InBr3", "space_group": "C2/m", "share_of_atoms": 0.5, "formation_energy_eV_per_atom": -1.007, "structure_is_from": "the Materials Project"}, {"formula": "YBr3", "space_group": "C2/m", "share_of_atoms": 0.5, "formation_energy_eV_per_atom": -2.13, "structure_is_from": "the Materials Project"}], "energy_above_that_mixture_meV_per_atom": 12}, "notes_on_the_results": {"notes": ["The strongest bonds, judged by their lengths, form layers, and the shortest contact between those is Br–Br at 3.87 Å.", "No moments survive from a start with parallel spins.", "The band gap is indirect, from the zone-boundary point k = (0, 1, 0) to Γ. The least direct gap lies at Γ. Here k is in the reciprocal axes of the conventional cell."]}, "run_times": {"relaxation_and_ground_state": ["The learned potential PET-MAD, first guess at the structure, which DFT may not use (8 atoms): 10 s on 4 vCPUs (AMD EPYC).", "r²SCAN+rVV10 single point (8 atoms, 36 k-points, spin-polarised): 10 s on 4 vCPUs (AMD EPYC).", "r²SCAN+rVV10 relaxation (8 atoms, 36 k-points, 7 steps): 15 s on 4 vCPUs (AMD EPYC).", "r²SCAN+rVV10 relaxation (8 atoms, 180 k-points, 2 steps): 8 s on 16 vCPUs (Intel Xeon).", "r²SCAN+rVV10 single point with band energies (8 atoms, 36 k-points, bands at 68 k-points): 8 s on 16 vCPUs (Intel Xeon).", "r²SCAN+rVV10 single point with band energies (8 atoms, 36 k-points, bands at 10 k-points): 6 s on 4 vCPUs (AMD EPYC).", "Together these used 7.0 vCPU-minutes."]}}